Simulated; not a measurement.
{"series": "Responses to fields and strains: Wurtzites with 4 Hf on cation sites and 4 C on anion sites, in a cell of 48 formula units, stress-free", "what_changes": "the host", "about": "These values are gathered from the members' own records, and the series may have further members that aren't given here. A pair of members is compared in the methods that have both. The methods disagree on it if two put it in opposite orders, each by more than any stated margin, and it's otherwise too close to tell if one is within that margin. Signs are counted likewise. A percentage is null where the mean size is within the margin. Agreement between methods doesn't show that they're right.", "quantities": [{"quantity": "the wurtzite phase's static permittivity along c", "methods_and_checks": ["DFT, for one domain at 0 K, from structures that the learned potential PET-MAD proposed. Each functional has its own relaxations. Against measurements, the static permittivity of stress-free cells in r²SCAN+rVV10 had errors of −35 to +15% (9 values) in AlN and its alloys."], "members": [{"member": "AlN", "r²SCAN+rVV10": 13.18, "r²SCAN": 13.31, "PBEsol": 14.23, "LDA": 13.85, "HSE06": 13.07}, {"member": "Al0.75Sc0.25N", "r²SCAN+rVV10": 15.58, "r²SCAN": 15.68, "PBEsol": 16.84, "LDA": 16.52, "HSE06": 15.44}, {"member": "Al0.67Sc0.33N", "r²SCAN+rVV10": 16.46, "r²SCAN": 16.39, "PBEsol": 18.17, "LDA": 18.16, "HSE06": 16.28}], "agreement": {"margin": 0.05, "all methods": {"on_each_member's_sign": {"agree": 3, "disagree": 0}, "on_each_pair's_order": {"agree": 3, "disagree": 0}}, "r²SCAN against r²SCAN+rVV10": {"on_each_member's_sign": {"agree": 3, "disagree": 0}, "on_each_pair's_order": {"agree": 3, "disagree": 0}, "mean_difference": 0.0533, "mean_absolute_difference_as_percent_of_the_mean_size": 0.7, "mean_absolute_difference_in_changes_between_members_as_percent_of_their_mean_size": 6.1}, "PBEsol against r²SCAN+rVV10": {"on_each_member's_sign": {"agree": 3, "disagree": 0}, "on_each_pair's_order": {"agree": 3, "disagree": 0}, "mean_difference": 1.34, "mean_absolute_difference_as_percent_of_the_mean_size": 8.9, "mean_absolute_difference_in_changes_between_members_as_percent_of_their_mean_size": 20.1}, "LDA against r²SCAN+rVV10": {"on_each_member's_sign": {"agree": 3, "disagree": 0}, "on_each_pair's_order": {"agree": 3, "disagree": 0}, "mean_difference": 1.1, "mean_absolute_difference_as_percent_of_the_mean_size": 7.3, "mean_absolute_difference_in_changes_between_members_as_percent_of_their_mean_size": 31.4}, "HSE06 against r²SCAN+rVV10": {"on_each_member's_sign": {"agree": 3, "disagree": 0}, "on_each_pair's_order": {"agree": 3, "disagree": 0}, "mean_difference": -0.143, "mean_absolute_difference_as_percent_of_the_mean_size": 1.0, "mean_absolute_difference_in_changes_between_members_as_percent_of_their_mean_size": 2.1}}}, {"quantity": "the wurtzite phase's e33, in C/m²", "methods_and_checks": ["DFT, for one domain at 0 K, from structures that the learned potential PET-MAD proposed. Each functional has its own relaxations. Against measurements, the constants e of stress-free cells in r²SCAN+rVV10 had errors of −13 to +24% (14 values) in AlN and its alloys."], "members": [{"member": "AlN", "r²SCAN+rVV10": 2.17, "r²SCAN": 2.14, "PBEsol": 2.26, "LDA": 2.3, "HSE06": 2.14}, {"member": "Al0.75Sc0.25N", "r²SCAN+rVV10": 2.57, "r²SCAN": 2.5, "PBEsol": 2.79, "LDA": 2.9, "HSE06": 2.6}, {"member": "Al0.67Sc0.33N", "r²SCAN+rVV10": 3.04, "r²SCAN": 2.92, "PBEsol": 3.36, "LDA": 3.56, "HSE06": 3.07}], "agreement": {"margin": 0.015, "all methods": {"on_each_member's_sign": {"agree": 3, "disagree": 0}, "on_each_pair's_order": {"agree": 3, "disagree": 0}}, "r²SCAN against r²SCAN+rVV10": {"on_each_member's_sign": {"agree": 3, "disagree": 0}, "on_each_pair's_order": {"agree": 3, "disagree": 0}, "mean_difference": -0.0733, "mean_absolute_difference_as_percent_of_the_mean_size": 2.8, "mean_absolute_difference_in_changes_between_members_as_percent_of_their_mean_size": 10.3}, "PBEsol against r²SCAN+rVV10": {"on_each_member's_sign": {"agree": 3, "disagree": 0}, "on_each_pair's_order": {"agree": 3, "disagree": 0}, "mean_difference": 0.21, "mean_absolute_difference_as_percent_of_the_mean_size": 8.1, "mean_absolute_difference_in_changes_between_members_as_percent_of_their_mean_size": 26.4}, "LDA against r²SCAN+rVV10": {"on_each_member's_sign": {"agree": 3, "disagree": 0}, "on_each_pair's_order": {"agree": 3, "disagree": 0}, "mean_difference": 0.327, "mean_absolute_difference_as_percent_of_the_mean_size": 12.6, "mean_absolute_difference_in_changes_between_members_as_percent_of_their_mean_size": 44.8}, "HSE06 against r²SCAN+rVV10": {"on_each_member's_sign": {"agree": 3, "disagree": 0}, "on_each_pair's_order": {"agree": 3, "disagree": 0}, "mean_difference": 0.01, "mean_absolute_difference_as_percent_of_the_mean_size": 1.2, "mean_absolute_difference_in_changes_between_members_as_percent_of_their_mean_size": 6.9}}}, {"quantity": "the wurtzite phase's d33 with its plane clamped, in pm/V", "methods_and_checks": ["DFT, for one domain at 0 K, from structures that the learned potential PET-MAD proposed. Each functional has its own relaxations. Against measurements, the constants d of stress-free cells in r²SCAN+rVV10 had errors of −22 to +28% (9 values) in AlN and its alloys."], "members": [{"member": "AlN", "r²SCAN+rVV10": 6.36, "r²SCAN": 6.32, "PBEsol": 7.21, "LDA": 7.0, "HSE06": 6.31}, {"member": "Al0.75Sc0.25N", "r²SCAN+rVV10": 11.28, "r²SCAN": 10.87, "PBEsol": 13.82, "LDA": 13.92, "HSE06": 11.54}, {"member": "Al0.67Sc0.33N", "r²SCAN+rVV10": 16.69, "r²SCAN": 15.75, "PBEsol": 21.41, "LDA": 22.24, "HSE06": 17.05}], "agreement": {"margin": 0.05, "all methods": {"on_each_member's_sign": {"agree": 3, "disagree": 0}, "on_each_pair's_order": {"agree": 3, "disagree": 0}}, "r²SCAN against r²SCAN+rVV10": {"on_each_member's_sign": {"agree": 3, "disagree": 0}, "on_each_pair's_order": {"agree": 3, "disagree": 0}, "mean_difference": -0.463, "mean_absolute_difference_as_percent_of_the_mean_size": 4.0, "mean_absolute_difference_in_changes_between_members_as_percent_of_their_mean_size": 8.7}, "PBEsol against r²SCAN+rVV10": {"on_each_member's_sign": {"agree": 3, "disagree": 0}, "on_each_pair's_order": {"agree": 3, "disagree": 0}, "mean_difference": 2.7, "mean_absolute_difference_as_percent_of_the_mean_size": 23.6, "mean_absolute_difference_in_changes_between_members_as_percent_of_their_mean_size": 37.5}, "LDA against r²SCAN+rVV10": {"on_each_member's_sign": {"agree": 3, "disagree": 0}, "on_each_pair's_order": {"agree": 3, "disagree": 0}, "mean_difference": 2.94, "mean_absolute_difference_as_percent_of_the_mean_size": 25.7, "mean_absolute_difference_in_changes_between_members_as_percent_of_their_mean_size": 47.5}, "HSE06 against r²SCAN+rVV10": {"on_each_member's_sign": {"agree": 3, "disagree": 0}, "on_each_pair's_order": {"agree": 3, "disagree": 0}, "mean_difference": 0.19, "mean_absolute_difference_as_percent_of_the_mean_size": 2.0, "mean_absolute_difference_in_changes_between_members_as_percent_of_their_mean_size": 4.0}}}, {"quantity": "the wurtzite phase's thickness coupling kt², in %", "methods_and_checks": ["DFT, for one domain at 0 K, from structures that the learned potential PET-MAD proposed. Each functional has its own relaxations. Against measurements, the coupling of stress-free cells in r²SCAN+rVV10 had errors of −4 to +94% (7 values) in AlN and its alloys."], "members": [{"member": "AlN", "r²SCAN+rVV10": 10.6, "r²SCAN": 10.3, "PBEsol": 11.4, "LDA": 11.6, "HSE06": 10.4}, {"member": "Al0.75Sc0.25N", "r²SCAN+rVV10": 17.4, "r²SCAN": 16.3, "PBEsol": 20.5, "LDA": 21.6, "HSE06": 18.0}, {"member": "Al0.67Sc0.33N", "r²SCAN+rVV10": 25.8, "r²SCAN": 24.1, "PBEsol": 30.9, "LDA": 33.0, "HSE06": 26.6}], "agreement": {"margin": 0.15, "all methods": {"on_each_member's_sign": {"agree": 3, "disagree": 0}, "on_each_pair's_order": {"agree": 3, "disagree": 0}}, "r²SCAN against r²SCAN+rVV10": {"on_each_member's_sign": {"agree": 3, "disagree": 0}, "on_each_pair's_order": {"agree": 3, "disagree": 0}, "mean_difference": -1.03, "mean_absolute_difference_as_percent_of_the_mean_size": 5.8, "mean_absolute_difference_in_changes_between_members_as_percent_of_their_mean_size": 9.2}, "PBEsol against r²SCAN+rVV10": {"on_each_member's_sign": {"agree": 3, "disagree": 0}, "on_each_pair's_order": {"agree": 3, "disagree": 0}, "mean_difference": 3.0, "mean_absolute_difference_as_percent_of_the_mean_size": 16.7, "mean_absolute_difference_in_changes_between_members_as_percent_of_their_mean_size": 28.3}, "LDA against r²SCAN+rVV10": {"on_each_member's_sign": {"agree": 3, "disagree": 0}, "on_each_pair's_order": {"agree": 3, "disagree": 0}, "mean_difference": 4.13, "mean_absolute_difference_as_percent_of_the_mean_size": 23.0, "mean_absolute_difference_in_changes_between_members_as_percent_of_their_mean_size": 40.8}, "HSE06 against r²SCAN+rVV10": {"on_each_member's_sign": {"agree": 3, "disagree": 0}, "on_each_pair's_order": {"agree": 3, "disagree": 0}, "mean_difference": 0.4, "mean_absolute_difference_as_percent_of_the_mean_size": 3.0, "mean_absolute_difference_in_changes_between_members_as_percent_of_their_mean_size": 6.6}}}, {"quantity": "the wurtzite phase's C33, in GPa", "methods_and_checks": ["DFT, for one domain at 0 K, from structures that the learned potential PET-MAD proposed. Each functional has its own relaxations. Against measurements, the stiffness of stress-free cells in r²SCAN+rVV10 had errors of −16 to +14% (19 values) in AlN and its alloys."], "members": [{"member": "AlN", "r²SCAN+rVV10": 340.0, "r²SCAN": 339.0, "PBEsol": 313.0, "LDA": 329.0, "HSE06": 339.0}, {"member": "Al0.75Sc0.25N", "r²SCAN+rVV10": 228.0, "r²SCAN": 230.0, "PBEsol": 202.0, "LDA": 209.0, "HSE06": 225.0}, {"member": "Al0.67Sc0.33N", "r²SCAN+rVV10": 182.0, "r²SCAN": 185.0, "PBEsol": 157.0, "LDA": 160.0, "HSE06": 180.0}], "agreement": {"margin": 1.5, "all methods": {"on_each_member's_sign": {"agree": 3, "disagree": 0}, "on_each_pair's_order": {"agree": 3, "disagree": 0}}, "r²SCAN against r²SCAN+rVV10": {"on_each_member's_sign": {"agree": 3, "disagree": 0}, "on_each_pair's_order": {"agree": 3, "disagree": 0}, "mean_difference": 1.33, "mean_absolute_difference_as_percent_of_the_mean_size": 0.8, "mean_absolute_difference_in_changes_between_members_as_percent_of_their_mean_size": 2.5}, "PBEsol against r²SCAN+rVV10": {"on_each_member's_sign": {"agree": 3, "disagree": 0}, "on_each_pair's_order": {"agree": 3, "disagree": 0}, "mean_difference": -26.0, "mean_absolute_difference_as_percent_of_the_mean_size": 10.4, "mean_absolute_difference_in_changes_between_members_as_percent_of_their_mean_size": 1.3}, "LDA against r²SCAN+rVV10": {"on_each_member's_sign": {"agree": 3, "disagree": 0}, "on_each_pair's_order": {"agree": 3, "disagree": 0}, "mean_difference": -17.3, "mean_absolute_difference_as_percent_of_the_mean_size": 6.9, "mean_absolute_difference_in_changes_between_members_as_percent_of_their_mean_size": 7.0}, "HSE06 against r²SCAN+rVV10": {"on_each_member's_sign": {"agree": 3, "disagree": 0}, "on_each_pair's_order": {"agree": 3, "disagree": 0}, "mean_difference": -2.0, "mean_absolute_difference_as_percent_of_the_mean_size": 0.8, "mean_absolute_difference_in_changes_between_members_as_percent_of_their_mean_size": 1.3}}}]}